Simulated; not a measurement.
{"formula": "AgGaSe2", "space_group": "I-42d", "property": "shifts of the vibrations at Γ with pressure", "method": {"name": "harmonic modes at Γ, from force constants by perturbation theory in r²SCAN, in cells with 2% less and more volume, with the shape and atoms relaxed", "program": "The DFT code, with our own scripts for the modes and their slopes", "known_error": "In our tests on 14 insulators without moments, half of 62 measured slopes, all under 10 cm⁻¹ per GPa, were met within 0.4, and nine in ten within 1.1."}, "notes": ["A Grüneisen parameter is −d ln ν/d ln V, and a slope is that times the frequency over the bulk modulus, both at zero pressure and 0 K.", "Under 50 cm⁻¹ neither a Grüneisen parameter nor a slope counts as a value, since a small error in the forces can change them much.", "In our tests, two codes' Grüneisen parameters differed by up to 0.15 for lines above 170 cm⁻¹, and mostly by up to 0.4 for those from 90 to 150, and none under 90 was compared. For a line near 90 cm⁻¹ that pressure softens fast, they were −5.9 and −4.4.", "Polar modes are taken at their transverse frequencies.", "The remaining notes are on the crystal's structure and ground state.", "r²SCAN puts Cu's and Ag's filled d levels too high, so such a compound's gap is typically 0.6 to 1.1 eV too narrow, and can close."], "structure": {"cell": {"a": 6.016, "c": 10.995}, "sites": [["Ag", "4a", 0, 0, 0], ["Ga", "4b", 0, 0, 0.5], ["Se", "8d", 0.2823, 0.25, 0.125]], "relaxed_in": "r²SCAN", "starting_structure": "a measured one from the Crystallography Open Database"}, "values": {"highest_mode_slope_cm-1_per_GPa": 6.6, "highest_mode_gruneisen_parameter": 1.58, "least_gruneisen_parameter_of_modes_from_50_cm-1": 0.1, "modes": [{"frequency_cm-1": 25, "symmetry": "E", "allowed_in": "Raman and infrared", "gruneisen_parameter": null, "slope_cm-1_per_GPa": null, "kinetic_energy_and_motion": "Ag 66%, Se 30%"}, {"frequency_cm-1": 54, "symmetry": "B2", "allowed_in": "Raman and infrared", "gruneisen_parameter": 0.1, "slope_cm-1_per_GPa": 0.1, "kinetic_energy_and_motion": "Ag 50%, Ga 29%, Se 21%"}, {"frequency_cm-1": 55, "symmetry": "B1", "allowed_in": "Raman", "gruneisen_parameter": 0.7, "slope_cm-1_per_GPa": 0.7, "kinetic_energy_and_motion": "Ag 84%"}, {"frequency_cm-1": 81, "symmetry": "E", "allowed_in": "Raman and infrared", "gruneisen_parameter": 0.5, "slope_cm-1_per_GPa": 0.7, "kinetic_energy_and_motion": "Ag 37%, Ga 35%, Se 28%"}, {"frequency_cm-1": 130, "symmetry": "E", "allowed_in": "Raman and infrared", "gruneisen_parameter": 1.6, "slope_cm-1_per_GPa": 3.5, "kinetic_energy_and_motion": "Ag 36%, Se 35%, Ga 29%"}, {"frequency_cm-1": 147, "symmetry": "B2", "allowed_in": "Raman and infrared", "gruneisen_parameter": 1.6, "slope_cm-1_per_GPa": 4.0, "kinetic_energy_and_motion": "Se 72%, Ag 18%"}, {"frequency_cm-1": 152, "symmetry": "A2", "allowed_in": "neither Raman nor infrared", "gruneisen_parameter": 1.5, "slope_cm-1_per_GPa": 4.0, "kinetic_energy_and_motion": "Se 100%"}, {"frequency_cm-1": 154, "symmetry": "B1", "allowed_in": "Raman", "gruneisen_parameter": 0.9, "slope_cm-1_per_GPa": 2.5, "kinetic_energy_and_motion": "Se 51%, Ga 33%, Ag 16%"}, {"frequency_cm-1": 154, "symmetry": "E", "allowed_in": "Raman and infrared", "gruneisen_parameter": 2.3, "slope_cm-1_per_GPa": 6.1, "kinetic_energy_and_motion": "Se 69%, Ag 29%"}, {"frequency_cm-1": 172, "symmetry": "A1", "allowed_in": "Raman", "gruneisen_parameter": 1.5, "slope_cm-1_per_GPa": 4.5, "kinetic_energy_and_motion": "Se 100%"}, {"frequency_cm-1": 203, "symmetry": "A2", "allowed_in": "neither Raman nor infrared", "gruneisen_parameter": 1.3, "slope_cm-1_per_GPa": 4.6, "kinetic_energy_and_motion": "Se 100%; stretches Ga–Se"}, {"frequency_cm-1": 233, "symmetry": "B1", "allowed_in": "Raman", "gruneisen_parameter": 1.36, "slope_cm-1_per_GPa": 5.5, "kinetic_energy_and_motion": "Ga 61%, Se 39%; stretches Ga–Se"}, {"frequency_cm-1": 237, "symmetry": "E", "allowed_in": "Raman and infrared", "gruneisen_parameter": 1.47, "slope_cm-1_per_GPa": 6.0, "kinetic_energy_and_motion": "Ga 59%, Se 41%; stretches Ga–Se"}, {"frequency_cm-1": 238, "symmetry": "B2", "allowed_in": "Raman and infrared", "gruneisen_parameter": 1.56, "slope_cm-1_per_GPa": 6.5, "kinetic_energy_and_motion": "Se 60%, Ga 40%; stretches Ga–Se"}, {"frequency_cm-1": 240, "symmetry": "E", "allowed_in": "Raman and infrared", "gruneisen_parameter": 1.58, "slope_cm-1_per_GPa": 6.6, "kinetic_energy_and_motion": "Ga 51%, Se 49%; stretches Ga–Se"}], "bulk_modulus_GPa": 58, "percent_change_of_axes_for_1_percent_of_volume": {"a": 0.28, "c": 0.45}}, "measured": ["The measured highest infrared-active phonon that isn't an LO mode is 252 cm⁻¹, by infrared spectroscopy (Camassel et al., Physical Review B, 1990).", "A measured frequency includes anharmonicity, which a harmonic one leaves out, and a mode that the measurement doesn't see can lie higher.", "Measured: bulk modulus 65 GPa (chalcopyrite).", "Measured: bulk modulus 54.8 GPa (chalcopyrite)."], "ground_state": {"method": "r²SCAN", "program": "dft", "energy_above_hull_meV_per_atom": 0, "magnetic_order": "none"}, "notes_on_the_results": {"notes": ["A separate calculation of its harmonic spectrum, by frozen waves, found no imaginary mode at its own wavevectors."]}, "run_times": {"this_property": ["r²SCAN relaxation in a fixed cell, 7 runs (8 atoms, 200 k-points): from 12 s (1 step) to 68 s (2 steps) on 4 vCPUs (AMD EPYC), summing to 3.1 min.", "r²SCAN DFPT Γ-point phonons with their ground state, 4 runs (8 atoms): from 2.7 min (5×5×5 k-mesh) to 9.6 min (432 k-points) on 16 vCPUs (AMD EPYC), summing to 30 min.", "Together these used 8.1 vCPU-hours."]}}